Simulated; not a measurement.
{"formula": "In2Te5", "space_group": "Cc", "property": "band gap under pressure", "method": {"name": "r²SCAN+rVV10, from cells of slightly less and more volume with the shape and atoms relaxed, at 0 K", "program": "dft", "known_error": "In our tests of r²SCAN on nine mostly stiff crystals without moments, the gap's dE/d ln V was on average 1.0 eV from the measured one and its dE/dP 7 meV per GPa, though a soft crystal's error per GPa can be many times that."}, "notes": ["Its molecules, chains or layers are only weakly bound to one another, so the modulus, and any slope per GPa, is rough.", "The slopes leave out spin–orbit coupling, which can change them.", "The remaining notes are on the crystal's structure and ground state.", "Without spin–orbit coupling, a narrow gap in r²SCAN+rVV10 of a compound of Sb, Te, Hg or Tl can be too wide as well as too narrow."], "values": {"gap_slope_with_pressure_meV_per_GPa": -171, "gap_slope_with_log_volume_eV": 3.11, "least_direct_gap_slope_with_log_volume_eV": 1.7, "hydrostatic_bulk_modulus_GPa": 18.2}, "structure": {"cell": {"a": 4.338, "b": 16.612, "c": 13.643, "beta": 91.4}, "sites": [["In", "4a", 0, 0.0025, 0], ["In", "4a", 0.0141, 0.3848, 0.1695], ["Te", "4a", 0.0149, 0.0099, 0.7114], ["Te", "4a", 0.0264, 0.3064, 0.5896], ["Te", "4a", 0.4625, 0.3408, 0.4364], ["Te", "4a", 0.4863, 0.2699, 0.7405], ["Te", "4a", 0.4949, 0.1026, 0.4582]], "relaxed_in": "r²SCAN+rVV10", "starting_structure": "a calculated one from the Materials Project"}, "ground_state": {"method": "r²SCAN+rVV10", "program": "dft", "energy_above_hull_meV_per_atom": 0, "band_gap_eV": 1.07, "band_gap_with_spin_orbit_eV": 0.99, "magnetic_order": "none"}, "notes_on_the_results": {"notes": ["With 2% less and more volume (steps of 0.02 in ln V), and the shape and atoms relaxed, the pressure changes by +0.39 and −0.33 GPa, which is a bulk modulus of 18.2 GPa. Each 1% of volume changes a by 0.17%, b by 0.37% and c by 0.47%, and the angles too.", "The r²SCAN+rVV10 gap changes by −63 meV when squeezed and by +62 meV when stretched, so dE/d ln V is 3.11 eV and dE/dP is −170.8 meV per GPa.", "The least direct gap changes by −37 meV when squeezed and by +31 meV when stretched, so its dE/d ln V is 1.70 eV and its dE/dP is −93.6 meV per GPa."]}, "run_times": {"this_property": ["r²SCAN+rVV10 relaxation in a fixed cell, 7 runs (14 atoms, 96 k-points): from 66 s (1 step) to 6.3 min (6 steps) on 16 vCPUs, summing to 22 min.", "r²SCAN+rVV10 single point with band energies, 3 runs (14 atoms, bands at 47 k-points): from 24 s (24 k-points) to 72 s (20 k-points) on 16 vCPUs, summing to 2.4 min.", "Together these used 6.5 vCPU-hours."]}}